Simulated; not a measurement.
{"formula": "Ga2S3", "space_group": "Cc", "property": "the electronic and static permittivities, Born charges and optical vibrations at Γ", "method": {"name": "the dielectric response, starting from the crystal as relaxed in BLYP", "program": "our DFT code", "run_in": "BLYP", "as_run": ["Our DFT code calculated the response to a field and the vibrations at Γ by perturbation theory in BLYP, for the relaxed crystal. The k-mesh may be coarse for the vibrations. It wasn't refined further, since a small error in their forces would change the static permittivity by under 4%."], "by_quantity": ["birefringence: BLYP, of the electrons alone, at long wavelengths; in size", "refractive index: BLYP, of the electrons alone, at long wavelengths"], "in_general": "Perturbation theory gives the electronic permittivity and, except in most magnets, the Born charges. Where it can't take the ground state's functional, another stands in. Harmonic vibrations give the ions' part. Against measurements, r²SCAN's electronic permittivity was typically 5% off (HSE06's 2%), at worst 31% high or 66% low, and the top frequency 3%. Across 120 crystals, r²SCAN's static permittivity was typically 4% off below 20, and 21% above. Our DFT code gives the electrons' response and force constants. A repeat uses VASP. Our own scripts take slopes where runs give only forces or Berry phases, impose symmetry and sum rules, find the modes, and apply Gonze and Lee's formulas.", "caveats": ["In our tests r²SCAN's ε∞ was 7% above measurement in GaAs, but 29% in Cu₂O, whose band edge has d states."]}, "notes": ["Our DFT code calculated the response to a field and the vibrations at Γ by perturbation theory in BLYP, for the relaxed crystal. The k-mesh may be coarse for the vibrations. It wasn't refined further, since a small error in their forces would change the static permittivity by under 4%."], "caution": "Some of these results are doubtful; see the notes after them.", "structure": {"cell": {"a": 11.762, "b": 6.712, "c": 7.281, "beta": 121.23}, "sites": [["Ga", "4a", 0, 0.0633, 0], ["Ga", "4a", 0.1599, 0.4014, 0.4892], ["S", "4a", 0.0364, 0.4067, 0.107], ["S", "4a", 0.196, 0.0965, 0.638], ["S", "4a", 0.364, 0.4231, 0.1192]], "relaxed_in": "BLYP", "starting_structure": "a measured one from the Crystallography Open Database"}, "values": {"electronic_permittivity": 5.86, "static_permittivity": 10.5, "refractive_index": 2.422, "birefringence": 0.103, "lowest_optical_vibration_at_Γ_in_cm⁻¹": 71, "highest_vibration_at_Γ_without_the_longitudinal_shift_in_cm⁻¹": 364, "highest_vibration_at_Γ_with_the_longitudinal_shift_in_cm⁻¹": 390}, "notes_on_the_results": {"notes": ["Electronic permittivity ε∞, with the ions held: 5.89 along b, and from 5.60 to 6.10 in the plane of a and c, with a mean of 5.86. Well below the gap and above the vibrations, the mean gives a refractive index of 2.422, and the birefringence is 0.103. In BLYP, whose gaps are usually too narrow, the least direct gap is only 1.37 eV, so the index and the figures that follow from it may be too large. In our tests r²SCAN's ε∞ was 7% above measurement in GaAs, but 29% in Cu₂O, whose band edge has d states.", "Born charges in e, as means over directions: Ga1 +2.75 (principal values +2.42, +2.60 and +3.23), Ga2 +2.74 (principal values +2.27, +2.73 and +3.22), S1 −1.95 (principal values −2.58, −2.36 and −0.92), S2 −1.62 (principal values −2.55, −1.24 and −1.07), S3 −1.92 (principal values −2.45, −2.40 and −0.90).", "Static permittivity, with the ions free and the cell held: 9.92 along b, and from 8.78 to 12.9 in the plane of a and c, with a mean of 10.5. Of the 4.66 that the ions add to the mean, 0.86 comes from the vibration at 268 cm⁻¹ (kinetic energy 74% S and 26% Ga) and 0.83 from that at 85 cm⁻¹ (70% S and 30% Ga). The lowest vibration that adds 0.1 or more is at 71 cm⁻¹ (57% Ga and 43% S), and adds 0.19. The polar vibrations' mean frequency, weighted by what each adds and taken over inverse squares, is 135 cm⁻¹.", "Optical vibrations at Γ, without the longitudinal shift, run from 71 to 364 cm⁻¹, and number 27. The lowest one's kinetic energy is 57% Ga and 43% S, and the highest one's 80% S and 20% Ga. With the field that a long polar wave brings, the highest frequency in any direction is 390 cm⁻¹, and that vibration's kinetic energy is 72% S and 28% Ga."], "on_the_method": {"caveats": ["In BLYP, whose gaps are usually too narrow, the least direct gap is only 1.37 eV, so the index and the figures that follow from it may be too large."]}}, "run_times": {"this_calculation": ["Our DFT code, BLYP DFPT Γ-point phonons, permittivity and Born charges with their ground state (10 atoms, 100 k-points, 100-point k-mesh for the density and further k-points of its own for the field's response): 52 s on 16 vCPUs (AMD EPYC)."]}}